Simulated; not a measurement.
{"formula": "TiCoPtCu", "space_group": "Pmmm", "property": "plasma frequency and Fermi velocity", "method": {"name": "r²SCAN", "program": "The DFT code and BoltzTraP2 26.3.1", "known_error": "In our tests on 28 metals, its plasma frequencies missed the measured ones by 13% in the median and were mostly too high, most of all in the magnets Fe and FeSn, at 1.7 and 2.6 times the measured."}, "notes": ["BoltzTraP2 interpolated the bands from 322 irreducible k-points. The sums over the Fermi surface are at 300 K, without spin–orbit coupling. The plasma frequency is Drude's, unscreened. All electrons are taken to have one mean free path λ, which isn't calculated. Correlations that make electrons heavier are left out.", "These are the figures of the magnetic order that is given, and can change much with that order.", "The remaining notes are on the crystal's structure and ground state.", "r²SCAN puts the magnetic metals Cr, Fe and Co too low in energy beside many of their compounds, so one that has been made can seem unstable, most of all where that element is among its competing phases.", "r²SCAN can give a metal moments that are too large, or that the real one lacks, and can choose the wrong order."], "structure": {"cell": {"a": 3.525, "b": 3.769, "c": 3.915}, "sites": [["Ti", "1a", 0, 0, 0], ["Co", "1f", 0.5, 0.5, 0], ["Pt", "1d", 0.5, 0, 0.5], ["Cu", "1g", 0, 0.5, 0.5]], "relaxed_in": "r²SCAN", "starting_structure": "a calculated one from the Alexandria database"}, "values": {"plasma_frequency_eV": 2.72, "rms_fermi_velocity_1e5_m_per_s": 3.67, "resistivity_times_mean_free_path_1e-16_ohm_m2": 29.6, "lowest_plasma_frequency_eV": 2.64, "highest_plasma_frequency_eV": 2.83, "resistivity_times_mean_free_path_along_best_axis_1e-16_ohm_m2": 24.3, "resistivity_times_mean_free_path_along_worst_axis_1e-16_ohm_m2": 37.6}, "ground_state": {"method": "r²SCAN", "program": "dft", "energy_above_hull_meV_per_atom": 75, "magnetic_order": "antiferromagnetic"}, "notes_on_the_results": {"notes": ["The plasma frequency is 2.83 eV along b, 2.68 along c and 2.64 along a, with a root mean square of 2.72. On their own k-mesh, these sums have 0.27 states per eV and atom at the Fermi level.", "The resistivity times λ is 24.3 × 10⁻¹⁶ Ω m² along a, 29.6 along b and 37.6 along c, with a harmonic mean of 29.6."]}, "run_times": {"this_property": ["r²SCAN single point with band energies, 3 runs (8 atoms, 2,304 k-points, spin-polarised): from 29 s (bands at 132 k-points) to 57 s (bands at 322 k-points) on 16 vCPUs (AMD EPYC), summing to 2.1 min.", "BoltzTraP2, band interpolation and Boltzmann transport, 2 runs (8 atoms, 12 bands): 7 s (132 irreducible k-points) and 9 s (322 irreducible k-points) on 4 vCPUs (AMD EPYC).", "Together these used 35 vCPU-minutes."]}}